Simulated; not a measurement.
{"formula": "Al2W3O12", "space_group": "Pbcn", "property": "relaxed structure and ground state", "method": {"name": "r²SCAN0", "program": "dft", "in_general": "The crystal is relaxed with density functional theory in a plane-wave PAW code, using r²SCAN0, a hybrid of r²SCAN with a quarter of exact exchange, with spin. DFT starts from a learned potential's guess (PET-MAD or PET-OMat) where that lies near the starting structure, and from the starting structure too where the guess goes far. A few collinear magnetic orders are tried wherever a moment survives, and the relaxation keeps the starting symmetry unless such an order lowers it. All this is at 0 K, for perfectly ordered crystals, without zero-point energy, spin–orbit coupling, a Hubbard U or long-range dispersion forces. Here r²SCAN relaxes each crystal first and searches its magnetic orders. r²SCAN0 then relaxes it again on a coarser k-mesh, and its energy is corrected to the usual mesh by the change that r²SCAN shows between the two. In HSE06, where we tested it, that leaves an error of about 2 meV per atom in an insulator, and up to 20 in a metal. Where both functionals give a crystal no moments and a gap of over 0.15 eV, and r²SCAN shows that the coarser mesh displaces its structure, that is corrected in the same way."}, "values": {"volume_Å3_per_atom": 15.19, "density_g_per_cm3": 5.13, "formation_energy_eV_per_atom": -2.551, "band_gap_eV": 7.39, "least_direct_gap_eV": 7.45, "magnetic_order": "none"}, "structure": {"cell": {"a": 12.557, "b": 9.026, "c": 9.111}, "sites": [["Al", "8d", 0.1192, 0.2502, 0.0343], ["W", "4c", 0, 0.5243, 0.25], ["W", "8d", 0.1448, 0.1037, 0.3812], ["O", "8d", 0.0215, 0.1822, 0.4273], ["O", "8d", 0.0646, 0.3649, 0.8807], ["O", "8d", 0.0951, 0.4106, 0.1641], ["O", "8d", 0.1391, 0.0888, 0.9088], ["O", "8d", 0.1691, 0.1377, 0.194], ["O", "8d", 0.2446, 0.1824, 0.4917]], "relaxed_in": "r²SCAN0", "starting_structure": "a calculated one from the Materials Project", "before_relaxation": {"space_group": "Pbcn", "cell": {"a": 12.608, "b": 9.087, "c": 9.165}, "sites": [["Al", "8d", 0.1197, 0.2502, 0.035], ["W", "4c", 0, 0.524, 0.25], ["W", "8d", 0.1449, 0.1025, 0.3806], ["O", "8d", 0.02, 0.1808, 0.4262], ["O", "8d", 0.0644, 0.365, 0.8827], ["O", "8d", 0.0966, 0.4091, 0.1653], ["O", "8d", 0.14, 0.0914, 0.9075], ["O", "8d", 0.1708, 0.1366, 0.1924], ["O", "8d", 0.2445, 0.1818, 0.4933]]}}, "notes_on_the_results": {"notes": ["Relaxed Al₂W₃O₁₂: space group Pbcn, 68 atoms in the primitive cell, 15.19 Å³ per atom, 5.13 g/cm³", "Neighbours: Al has 6 O at 1.86 to 1.90 Å [AlO₆ octahedron]. W1 and W2 have 4 O at 1.75 to 1.76 Å [WO₄ tetrahedron]. O1, O2, O3, O4, O5 and O6 have 1 W at 1.75 to 1.76 Å and 1 Al at 1.86 to 1.90 Å (W–O–Al 142 to 174°). The shortest Al–W distance is 3.44 Å.", "Formation energy: −2.551 eV per atom, from fcc Al (space group Fm-3m), bcc W (space group Im-3m) and O₂ molecules.", "Magnetism: no moments.", "r²SCAN had relaxed the crystal to 15.41 Å³ per atom.", "Band gap (r²SCAN0): 7.39 eV, indirect, from Γ to a point near k = (0, 0.42, 0). At their nearest, the two edges' k-points lie 0.29 Å⁻¹ apart. The least direct gap is 7.45 eV, at a point near k = (0, 0.17, 0). On this structure r²SCAN's gap is 5.19 eV, and its least direct gap is 5.24 eV. Here k is in the reciprocal axes of the conventional cell."]}, "run_times": {"this_calculation": ["The learned potential PET-MAD, first guess at the structure, which DFT may not use (68 atoms): 32 s on 4 vCPUs (AMD EPYC).", "r²SCAN single point, 3 runs (68 atoms): from 16 s (8 k-points, spin-polarised) to 21 s (36 k-points) on 16 vCPUs (AMD EPYC), summing to 57 s.", "r²SCAN single point (68 atoms, 4 k-points): 15 s on 4 vCPUs (AMD EPYC).", "r²SCAN relaxation (68 atoms, 8 k-points, 5 steps): 22 s on 16 vCPUs (AMD EPYC).", "r²SCAN0 relaxation (68 atoms, 4 k-points, 5 steps): 64 s on 32 vCPUs (AMD EPYC).", "r²SCAN single point with band energies, 3 runs (68 atoms, 12 k-points): from 13 s (bands at 7 k-points) to 58 s (bands at 48 k-points) on 16 vCPUs, summing to 89 s.", "r²SCAN0 single point with band energies (68 atoms, 4 k-points, bands at 2 k-points): 1.7 min on 32 vCPUs (Intel Xeon).", "Together these used 2.3 vCPU-hours."]}}